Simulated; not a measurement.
{"film": "amorphous Ga–Zn oxide (Ga:Zn = 1:5)", "defect": "an oxygen vacancy", "method": "Plane-wave PAW DFT in VASP 6.6.1, with the potentials In_d, Ga_d_GW, Zn, O and H, at 450 eV, in a periodic amorphous cell of about 72 metal atoms, made self-consistent at the one k-point (¼, ¼, ¼). Each run begins with a rough one in PBEsol, which in a charged cell gives a BRMIX warning, as it starts from neutral atoms. Every run is a single point at a structure that r²SCAN relaxed in our DFT code, in a cell that a learned potential had quenched. A defect's structure is a minimum from a search about one site. It needn't be the lowest there, nor its charge the stable one. The cell has one defect for about 100 O, and a uniform background cancels any charge. Its O are matched to the perfect film's by the least movement, which also names any vacant site, and a distance from the defect is from the nearest of that site and its H. r²SCAN and LAK are meta-GGAs, and HSE06 is a screened hybrid. A hyperfine coupling, as ESR or ENDOR sees it, is between the cell's one unpaired electron and a nucleus, with the atoms at rest, scalar relativity and no spin–orbit coupling. It has an isotropic (Fermi contact) part and a dipolar one, and its principal values include both. The core's polarisation is included for O, and left out for the metals. The nuclear g-factors are 5.586 for ¹H, −0.758 for ¹⁷O, 1.231 for ¹¹⁵In, 1.344 for ⁶⁹Ga and 0.350 for ⁶⁷Zn, from PySCF's table. An atom's spin is that within its own sphere, so the atoms' spins add up to less than one, and H's small sphere holds only about 37% of a neutral H atom's. The spread is the share of the atoms over which the spin lies, by the participation ratio of their spins' sizes. The pattern's standard deviation is that in field of all the ESR lines together, resolved splittings included, from the couplings of all the cell's In, Ga and H, taken as those isotopes, over all directions, at a g of 2 and in a much greater field. It isn't one line's width, and where one nucleus gives most of it, ESR may see separate lines. In, Ga and Zn count as bonded to O within 2.65, 2.35 and 2.5 Å, and to H within 2.45, 2.2 and 2.25, and H to O within 1.3.", "film's_making": "The film is modelled by 7 cubic, periodic and stoichiometric cells of 150 atoms, with no surface and no hydrogen of their own. A learned potential cooled each from a melt, at 30 K/ps from 1,900 to 700 K, at no pressure. Most compositions were cooled more slowly, but those like this one then tend to crystallise. 1 more of this film's cells was dropped for beginning to crystallise. r²SCAN relaxed the cells to zero pressure, though a cube keeps a shear stress of about 1 GPa, and aged them: it put a vacancy (neutral, and +2) or a proton at each O, or a hydride beside each metal atom, relaxed, undid that and relaxed again, and kept any form that was over 0.04 eV lower with no O–O or metal–metal bond. A wider search can still find lower ones. A sputtered or ALD film isn't made so, and its structure may differ.", "known_errors": "Such a form is almost never the stable one, and many sites have none. Of about 2,100, 99% lay over the mean of the two neighbouring charges in HSE06, and a neutral H atom by 1.7 to 3.2 eV. In eight small radicals in r²SCAN, each element's largest principal values were on average within 3% of those of PySCF with all electrons. In another, whose spin lies in a p orbital of O, r²SCAN's isotropic part there was 50% too large, and HSE06's 4%. At a Zn with spin in its d shell, the core's term that is left out can exceed the isotropic coupling. In six defects' cells in r²SCAN, four k-points moved the largest isotropic coupling by at most 3%, though in three the gap closed, so a larger cell, which wasn't tried, might not hold the electron so. LAK's and HSE06's values are at r²SCAN's structure, and would differ at their own. No second code has repeated a film.", "lab_check": "Against the largest principal values at ten nuclei, of interstitial Zn in ZnSe, H in CaF₂, muonium in MgO and the radicals ZnH, GaO and InO, HSE06's median miss was 5%, with eight within 30%, which passes our bars of 15% and three quarters. r²SCAN's was 5%, and LAK's 6%. But the only Ga and In among them, in GaO and InO, were 46 and 68% too small in HSE06, 30 and 44% in r²SCAN, and 10 and 12% in LAK. We found no measured coupling of a vacancy, or in a film.", "series": "Hyperfine couplings: oxygen vacancies in amorphous Ga–Zn oxide (Ga:Zn = 1:5)", "cell": {"name": "cell 2, site 83", "atoms_with_no_defect": "Ga12 Zn60 O78", "side_Å": 12.43, "film's_density_g/cm³": 5.27}, "charge": "+1", "metals_about_the_vacant_site_in_the_perfect_film": "GaZn2", "atoms_within_4_Å_of_the_defect_or_described_below,_by_their_numbers_in_this_cell,_xyz_in_Å": "the vacant site: 0.00 0.00 0.00; Ga 3: 0.68 0.38 -1.60; Zn 32: -0.79 -1.76 -0.14; O 90: 0.93 2.16 -1.03; Zn 28: 0.85 -0.01 2.43; O 99: 2.00 -1.17 1.59; Zn 48: 2.23 -1.75 -0.24; Zn 37: 1.60 2.26 0.73; O 73: 2.33 -0.42 -1.68; O 80: 0.71 -2.91 -0.60; O 140: -1.60 2.10 1.57; O 116: -2.25 -1.68 -1.42; O 115: -1.36 -2.40 1.67; O 95: 0.04 0.34 -3.31; O 121: -0.74 0.01 3.40; O 87: 1.83 1.72 2.50; Ga 9: -3.27 1.57 0.96; Zn 52: -2.27 -1.10 2.79; O 92: -3.59 -0.26 1.35; Zn 67: 3.02 -0.96 -3.39", "about_this_form": ["A wider search in r²SCAN has since found a lower form at this site and charge."], "electrons": "one more than O²⁻, OH⁻, H⁻ and H₂ need", "spin's_spread": {"r²SCAN": 0.047, "LAK": 0.048, "HSE06": 0.04}, "atom_with_the_most_spin_in_its_sphere": {"r²SCAN": "Ga 3", "LAK": "Ga 3", "HSE06": "Ga 3"}, "nuclei,_which_are_any_H_and_the_atoms_with_the_most_spin_or_contact_density": [{"nucleus": "⁶⁹Ga of atom 3", "neighbours": "O at 1.83, 1.84 and 1.89 Å; nearest metal Zn at 2.96 Å", "from_the_defect_Å": 1.78, "in_the_perfect_film": "O at 1.83, 1.84, 1.84 and 1.89 Å; nearest metal Zn at 2.96 Å", "moved_from_there_Å": 0.15, "spin_in_s,_p_and_d": {"r²SCAN": "0.088 0.096 0.008", "LAK": "0.090 0.095 0.007", "HSE06": "0.093 0.102 0.011"}, "isotropic_coupling_MHz": {"r²SCAN": 1695, "LAK": 1739, "HSE06": 1762}, "principal_values_MHz": {"r²SCAN": [1631, 1631, 1824], "LAK": [1670, 1671, 1875], "HSE06": [1693, 1694, 1899]}}, {"nucleus": "¹⁷O of atom 73", "neighbours_(and_how_many_O_each_metal_has)": "Ga at 1.84 Å (3 O), Zn at 1.92 Å (4 O), Zn at 1.96 Å (4 O)", "from_the_defect_Å": 2.9, "in_the_perfect_film": "Ga at 1.84 Å (4 O), Zn at 1.90 Å (4 O), Zn at 1.98 Å (4 O)", "moved_from_there_Å": 0.05, "spin_in_s,_p_and_d": {"r²SCAN": "0.005 0.059 0.000", "LAK": "0.005 0.060 0.000", "HSE06": "0.006 0.059 0.000"}, "isotropic_coupling_MHz": {"r²SCAN": -45.3, "LAK": -47.1, "HSE06": -45.3}, "principal_values_MHz": {"r²SCAN": [-33.3, -33.6, -69.1], "LAK": [-35.8, -36.1, -69.5], "HSE06": [-32.7, -33.3, -69.8]}}, {"nucleus": "⁶⁷Zn of atom 32", "neighbours": "O at 1.94, 1.94 and 2.00 Å; nearest metal Ga at 2.96 Å", "from_the_defect_Å": 1.93, "in_the_perfect_film": "O at 1.93, 1.97, 1.99 and 2.04 Å; nearest metal Ga at 2.97 Å", "moved_from_there_Å": 0.07, "spin_in_s,_p_and_d": {"r²SCAN": "0.017 0.029 0.014", "LAK": "0.015 0.029 0.015", "HSE06": "0.019 0.031 0.012"}, "isotropic_coupling_MHz": {"r²SCAN": 73.3, "LAK": 63.9, "HSE06": 79.3}, "principal_values_MHz": {"r²SCAN": [64.9, 68.4, 86.5], "LAK": [55.1, 58.4, 78.3], "HSE06": [71.2, 73.9, 92.8]}}, {"nucleus": "¹⁷O of atom 90", "neighbours_(and_how_many_O_each_metal_has)": "Zn at 1.89 Å (3 O), Ga at 1.89 Å (3 O), Zn at 2.08 Å (4 O), Zn at 2.10 Å (4 O)", "from_the_defect_Å": 2.57, "in_the_perfect_film": "Ga at 1.89 Å (4 O), Zn at 1.89 Å (3 O), Zn at 2.01 Å (4 O), Zn at 2.06 Å (4 O)", "moved_from_there_Å": 0.23, "spin_in_s,_p_and_d": {"r²SCAN": "0.007 0.046 0.000", "LAK": "0.007 0.051 0.000", "HSE06": "0.007 0.044 0.000"}, "isotropic_coupling_MHz": {"r²SCAN": -61.0, "LAK": -60.8, "HSE06": -61.6}, "principal_values_MHz": {"r²SCAN": [-51.4, -51.9, -79.7], "LAK": [-51.4, -51.6, -79.5], "HSE06": [-52.0, -52.8, -80.1]}}, {"nucleus": "⁶⁷Zn of atom 67", "neighbours": "O at 1.92, 1.97, 2.00 and 2.00 Å; nearest metal Ga at 3.08 Å", "from_the_defect_Å": 4.64, "in_the_perfect_film": "O at 1.90, 1.99, 2.00 and 2.01 Å; nearest metal Ga at 3.07 Å", "moved_from_there_Å": 0.06, "spin_in_s,_p_and_d": {"r²SCAN": "0.003 0.003 0.001", "LAK": "0.003 0.003 0.001", "HSE06": "0.003 0.003 0.001"}, "isotropic_coupling_MHz": {"r²SCAN": 13.4, "LAK": 12.0, "HSE06": 12.4}, "principal_values_MHz": {"r²SCAN": [12.6, 12.9, 14.8], "LAK": [11.2, 11.5, 13.4], "HSE06": [11.6, 11.8, 13.7]}}, {"nucleus": "⁶⁷Zn of atom 48", "neighbours": "O at 1.93, 1.95, 1.96 and 2.00 Å; nearest metal Ga at 2.96 Å", "from_the_defect_Å": 2.84, "in_the_perfect_film": "O at 1.93, 1.96, 1.98 and 2.05 Å; nearest metal Ga at 2.96 Å", "moved_from_there_Å": 0.04, "spin_in_s,_p_and_d": {"r²SCAN": "-0.002 -0.002 0.002", "LAK": "-0.002 -0.003 0.002", "HSE06": "-0.002 -0.002 0.002"}, "isotropic_coupling_MHz": {"r²SCAN": -9.0, "LAK": -9.3, "HSE06": -8.1}, "principal_values_MHz": {"r²SCAN": [-8.4, -9.1, -9.5], "LAK": [-8.7, -9.5, -9.7], "HSE06": [-7.5, -8.3, -8.5]}}], "ESR_pattern's_standard_deviation_mT": {"whole": {"r²SCAN": 67.8, "LAK": 69.6, "HSE06": 70.5}, "without_the_nucleus_that_adds_most": {"r²SCAN": 0.9, "LAK": 0.8, "HSE06": 0.8}}, "run_times": ["r²SCAN single point with spin, and hyperfine couplings, in VASP (149 atoms): 1,189 s on 16 vCPUs (AMD EPYC).", "LAK single point with spin, and hyperfine couplings, in VASP (149 atoms): 1,000 s on 16 vCPUs (Intel Xeon).", "HSE06 single point with spin, and hyperfine couplings, in VASP (149 atoms): 3,516 s on 32 vCPUs (AMD EPYC)."]}